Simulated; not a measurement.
{"stack_from_the_bottom_up": "C54 TiSi2(001) | about 5 Å of melt-quenched TiN | C54 TiSi2(001)", "subject": "The electrical resistance and the adhesion of a thin melt-quenched film between two conductors, as at the floor of a via in a chip's wiring.", "series": ["Conductors on both sides of about 5 Å of melt-quenched TiN (what changes is the conductor)", "Films of melt-quenched TiN between two crystals of C54 TiSi2(001) (what changes is the film's thickness)"], "method": {"structure": "Plane-wave PAW r²SCAN in our DFT code, at 0 K, with a smooth cutoff centred on 510 eV and no spin–orbit coupling. The slab has 156 atoms and 79 Å², with vacuum beyond it and a dipole correction. Its crystals share one plane lattice, at which each bulk was relaxed along the normal. Each lead's outer planes keep that bulk's spacing, and the upper ones move as one block. The rest was relaxed with 12 k-points in the plane and 0.2 eV of Gaussian smearing, without spin.", "search": "The film's atoms were placed at random and heated to 4750 K between frozen leads, at a chosen density, on the learned potential PET-MAD-XS. It was cooled at once or within up to 7 ps (with every mass set to 40 u), and then briefly warmed to 700 K with the leads and its thickness free. Of 45 such quenches, PET-MAD picked the lowest that kept both leads whole and were nowhere much ordered, or else the least ordered. r²SCAN relaxed 3, which can order one further, and its lowest is given. So they're small samples of a very fast quench, chosen against order, and neither the film's lowest form nor a deposited film.", "resistance": "Landauer transmission at zero bias between two semi-infinite perfect crystals, from plane-wave PAW DFT in our DFT code, in r²SCAN, PBEsol and LAK (the meta-GGA of Lebeda, Aschebrock and Kümmel), all on one structure. The junction's potential comes from a slab of 288 atoms, with about 15 Å or more of each crystal, k-points that span 38 Å or more, a Gaussian smearing of 0.1 eV and no search for lower electronic states. Each crystal's potential comes from a bulk run of its own. The plane waves fade out smoothly around 510 eV in r²SCAN, 480 eV in PBEsol and 570 eV in LAK. The conductance per area, G, is averaged over the electrons' energies at 300 K, with the atoms at rest, and is summed over 74 inequivalent k-points in r²SCAN, on a fixed mesh of 12×12. With G₁ and G₂ the perfect crystals' ballistic conductances, the specific resistance is 1/G − (1/G₁ + 1/G₂)/2, a formula that takes the arriving electrons' directions to be randomised. 1 fΩ m² is 10⁻¹⁵ Ω m².", "adhesion": "The stack is parted at the weakest rigid cut that was found, which may run through the film, along one of its faces or just inside a lead. The rigid work of separation leaves each half's atoms as they were. The potentials ranked 80 partings, and r²SCAN their best 3. The relaxed work is the same cut's, and is lowered by any energy that the quenched film frees by rearranging, so that cut or another may relax to much less. The whole film is also parted rigidly from each lead, which strips off any of its light atoms that have bonded to that lead, and can leave one with no neighbour. Each half keeps the stack's plane lattice, and for the relaxed work was shaken and relaxed by r²SCAN, with no search for reconstructions. The energies are single points with 24 k-points and 0.15 eV of smearing, extrapolated to none, each with a search for lower electronic states, which tries other magnetic orders in r²SCAN only. PBEsol and RPBE use r²SCAN's structures, scaled evenly to their own mean volume of the two leads."}, "checks_and_errors": {"resistance": "This method missed its lab check. On sharp joins of 27 pairs of elemental metals, the main method differed from the resistances measured in cold, mostly sputtered multilayers by a factor of 1.8 on average, with 16 too high, and several off by over threefold. A magnet counted by a quarter of the sum of its two spins' resistances. Without the 4 pairs that mix most in those samples the mean factor was 1.6. Where two pairs' measurements differ by over 75%, it ordered them rightly 83% of the time. Through a layer of h-BN it was many orders of magnitude under the one measurement, whose transferred sheet may not have been in clean contact. We found no usable measurement for a conducting liner, a residue or a compound's join. As a second code, SIESTA with TBtrans repeated 88 of our smaller junctions in PBEsol, on the same structures and by the same formula. Of those, 53 had a liner or residue, and 81 were drawn at random. It gave no result on 2 more. It hadn't finished 2 more. Our DFT code's whole resistance differed from SIESTA's by a median 1.9%, and by at most 17%.", "adhesion": "Works of adhesion missed our lab check, on 12 similar pairs, nearly all with Cu. Clean cells at 0 K differed from the measurements, most of which were made hot, by 99% of their size on average (10 too high).", "our_tests_of_these_stacks": "In 12 stacks without a quenched film, longer leads with refined k-points moved the resistance by under 4%, but by 9% through graphene, and in eight denser k-points moved the work by under 1%. The other samples show how much the arrangement matters. No wider repeat or slower quench was tried.", "limits": "Each sample is one small periodic patch, whose atoms are at rest. Semilocal functionals can make an oxide or a nitride conduct too well."}, "layers_in_r²SCAN": {"lower TiSi2": {"crystal": "C54", "axes_of_its_indices_A": [4.8, 8.2, 8.5], "surface_cells": 4, "principal_strains_in_the_plane_percent": [0.0, 0.0], "strain_along_the_normal_percent": 0.0}, "TiN": {"atoms": {"Ti": 18, "N": 18}, "atoms_per_nm2": 45.8, "range_of_their_heights_A": 4.82}, "upper TiSi2": {"crystal": "C54", "axes_of_its_indices_A": [4.8, 8.2, 8.5], "surface_cells": 4, "principal_strains_in_the_plane_percent": [0.0, 0.0], "strain_along_the_normal_percent": 0.0, "least_angle_between_its_closest_rows_and_those_of_the_crystal_below_deg": 0}}, "resistance": {"by_method": {"r²SCAN": {"specific_resistance_fOhm_m2": 4.21, "conductance_per_fOhm_m2": 0.1649, "perfect_crystal's_ballistic_conductance_per_fOhm_m2": 0.539, "percent_of_channels_reflected": 69.4, "change_in_the_resistance_on_every_other_k_point_percent": 0.0}, "PBEsol": {"specific_resistance_fOhm_m2": 4.02, "conductance_per_fOhm_m2": 0.1699, "perfect_crystal's_ballistic_conductance_per_fOhm_m2": 0.537, "percent_of_channels_reflected": 68.4, "change_in_the_resistance_on_every_other_k_point_percent": 0.7}, "LAK": {"specific_resistance_fOhm_m2": 4.25, "conductance_per_fOhm_m2": 0.1639, "perfect_crystal's_ballistic_conductance_per_fOhm_m2": 0.542, "percent_of_channels_reflected": 69.7, "change_in_the_resistance_on_every_other_k_point_percent": 0.1}}, "range_across_methods_as_percent_of_their_mean": 5.5, "what_it_adds_to_a_via_of_10_by_10_nm_in_r²SCAN_ohm": 42.1}, "adhesion": {"the weakest cut": {"rigid_work_of_separation_J_m2": {"r²SCAN": 3.71, "PBEsol": 3.96, "RPBE": 3.2}, "relaxed_work_of_separation_J_m2": {"r²SCAN": 3.09, "PBEsol": 3.5, "RPBE": 2.67}, "where": "The cut leaves the film whole, and tears 8 Si + 4 Ti from the lower lead.", "work_functions_of_the_relaxed_faces_in_r²SCAN_eV": {"lower half": 3.8, "upper half": 4.74}}, "lower TiSi2 | TiN": {"rigid_work_of_parting_the_whole_film_from_that_lead_J_m2": {"r²SCAN": 3.85, "PBEsol": 4.08, "RPBE": 3.21}}, "TiN | upper TiSi2": {"rigid_work_of_parting_the_whole_film_from_that_lead_J_m2": {"r²SCAN": 4.02, "PBEsol": 4.21, "RPBE": 3.38}}}, "other_samples": [{"r²SCAN_energy_over_the_given_form_J_m2": 0.229, "r²SCAN_specific_resistance_fOhm_m2": 3.51, "r²SCAN_rigid_work_of_separation_J_m2": 3.07, "r²SCAN_relaxed_work_of_separation_J_m2": 2.29, "notes": ["The film is disordered, apart from any layering.", "The cut parts the whole film cleanly from the upper lead.", "As the halves relaxed, none of the film's 36 atoms moved by over 0.5 Å, and the furthest went 0.4 Å."]}, {"r²SCAN_energy_over_the_given_form_J_m2": 0.327, "r²SCAN_specific_resistance_fOhm_m2": 3.81, "r²SCAN_rigid_work_of_separation_J_m2": 3.5, "r²SCAN_relaxed_work_of_separation_J_m2": 2.76, "notes": ["The film is disordered, apart from any layering.", "The cut leaves 2 N of the film below it and 18 Ti + 16 N above.", "As the halves relaxed, 7 of the film's 36 atoms moved by over 0.5 Å, and the furthest went 1.3 Å."]}], "with_copper_for_comparison": {"Cu(111) | about 5 Å of melt-quenched TiN | Cu(111)": {"specific_resistance_fOhm_m2": {"r²SCAN": 2.39, "PBEsol": 2.23, "LAK": 2.48}, "rigid_work_of_separation_J_m2": {"r²SCAN": 1.71, "PBEsol": 1.89, "RPBE": 1.11}, "notes": ["The cut parts the whole film cleanly from the upper lead."]}}, "bonds_and_charges_in_r²SCAN": {"TiN": {"its_atoms": {"Ti": {"atoms": 18, "mean_bader_charge_e": 1.61}, "N": {"atoms": 18, "mean_bader_charge_e": -1.73}}, "their_neighbours": {"N-N": {"shortest_A": 2.49}, "N-Si": {"shortest_A": 1.76, "within_2.18_A": {"for_each_atom": 0.2, "mean_A": 1.84}}, "N-Ti": {"shortest_A": 1.87, "within_2.59_A": {"for_each_atom": 4.7, "mean_A": 2.08}}, "Ti-N": {"shortest_A": 1.87, "within_2.59_A": {"for_each_atom": 4.1, "mean_A": 2.08}}, "Ti-Si": {"shortest_A": 2.49, "within_3.07_A": {"for_each_atom": 1.3, "mean_A": 2.65}}, "Ti-Ti": {"shortest_A": 2.62, "within_3.48_A": {"for_each_atom": 7.9, "mean_A": 2.99}}}, "the_leads'_atoms_that_it_touches_beyond_that_range": {"Si": {"atoms": 16, "mean_bader_charge_e": -0.61}, "Ti": {"atoms": 8, "mean_bader_charge_e": 1.43}}}, "the leads' deeper relaxed planes": {"lower TiSi2": {"Si": {"atoms": 16, "mean_bader_charge_e": -0.6}, "Ti": {"atoms": 8, "mean_bader_charge_e": 1.25}}, "upper TiSi2": {"Ti": {"atoms": 8, "mean_bader_charge_e": 1.24}, "Si": {"atoms": 16, "mean_bader_charge_e": -0.61}}}, "net_bader_charge_e_per_nm2": {"lower TiSi2": 1.9, "TiN": -2.8, "upper TiSi2": 0.9}}, "notes": ["The film is disordered, apart from any layering: in its most ordered slice of 16 heavy atoms, the strongest Bragg peak off the normal has 0.80 of a lattice's amplitude, against 0.65 for random places.", "Of its 18 N atoms, the lower lead bonds to 6 and the upper to 5. So its formula is only what was put in, and its own metal has less N to itself than in bulk TiN.", "As the halves relaxed, 1 of the film's 36 atoms moved by over 0.5 Å, and the furthest went 0.7 Å.", "On parting, 2 Si of the leads moved by over 1 Å (up to 1.0), and the relaxed work includes whatever that rebuilding gains.", "r²SCAN found moments of up to 0.3 μB in the rigid upper half, counting the slab's far faces. The other methods' single points lost them, so those moments may be an artefact of r²SCAN."], "structure": {"about": "The relaxed slab. Its first 24 atoms and its next 24 are perfect crystal, which the lower and the upper lead continue.", "cell_A": [[9.515, 0.0, 0.0], [4.7148, 8.2647, 0.0], [0.0, 0.0, 38.0]], "atoms_A": [["Si", 9.516, 5.527, 8.63], ["Si", 2.401, 1.395, 8.63], ["Si", 4.759, 5.527, 8.63], ["Si", 7.159, 1.395, 8.63], ["Si", 9.471, 2.738, 8.63], ["Si", 7.071, 6.87, 8.63], ["Si", 4.714, 2.738, 8.63], ["Si", 11.829, 6.87, 8.63], ["Ti", 7.115, 4.132, 8.63], ["Ti", 0.0, 0.0, 8.63], ["Ti", 2.357, 4.132, 8.63], ["Ti", 4.757, 0.0, 8.63], ["Si", 10.65, 4.804, 6.5], ["Si", 3.535, 0.672, 6.5], ["Si", 5.892, 4.804, 6.5], ["Si", 8.292, 0.672, 6.5], ["Si", 8.338, 3.461, 6.5], ["Si", 5.937, 7.593, 6.5], ["Si", 3.58, 3.461, 6.5], ["Si", 10.695, 7.593, 6.5], ["Ti", 8.294, 6.199, 6.5], ["Ti", 1.179, 2.066, 6.5], ["Ti", 3.536, 6.199, 6.5], ["Ti", 5.936, 2.066, 6.5], ["Ti", 6.775, 4.11, 28.829], ["Ti", 13.89, 8.243, 28.829], ["Ti", 11.533, 4.11, 28.829], ["Ti", 9.133, 8.243, 28.829], ["Si", 6.732, 6.848, 28.829], ["Si", 9.132, 2.716, 28.829], ["Si", 11.489, 6.848, 28.829], ["Si", 4.374, 2.716, 28.829], ["Si", 4.419, 5.505, 28.829], ["Si", 6.819, 1.373, 28.829], ["Si", 9.177, 5.505, 28.829], ["Si", 2.062, 1.373, 28.829], ["Ti", 7.954, 6.177, 30.96], ["Ti", 10.354, 2.044, 30.96], ["Ti", 12.712, 6.177, 30.96], ["Ti", 5.597, 2.044, 30.96], ["Si", 5.598, 7.571, 30.96], ["Si", 7.998, 3.439, 30.96], ["Si", 10.355, 7.571, 30.96], ["Si", 3.24, 3.439, 30.96], ["Si", 5.553, 4.782, 30.96], ["Si", 7.953, 0.65, 30.96], ["Si", 10.31, 4.782, 30.96], ["Si", 3.195, 0.65, 30.96], ["Si", 3.63, 0.657, 14.999], ["Si", 10.727, 4.766, 14.934], ["Si", 8.32, 0.694, 14.937], ["Si", 5.732, 4.77, 15.152], ["Si", 6.025, 7.732, 15.133], ["Si", 8.396, 3.505, 14.958], ["Si", 10.652, 7.672, 15.035], ["Si", 3.51, 3.45, 14.875], ["Ti", 10.65, 2.123, 15.096], ["Ti", 8.253, 6.204, 15.22], ["Ti", 5.899, 2.041, 15.265], ["Ti", 12.963, 6.228, 15.461], ["Si", 10.734, 3.434, 12.835], ["Si", 8.335, 7.566, 12.885], ["Si", 5.964, 3.467, 12.968], ["Si", 13.068, 7.559, 12.97], ["Si", 1.151, 0.661, 12.917], ["Si", 8.249, 4.841, 12.925], ["Si", 5.931, 0.677, 12.949], ["Si", 3.52, 4.887, 12.955], ["Ti", 8.333, 2.094, 12.873], ["Ti", 5.923, 6.224, 12.979], ["Ti", 3.563, 2.057, 12.859], ["Ti", 10.666, 6.226, 12.901], ["Si", 2.346, 2.738, 10.751], ["Si", 9.441, 6.868, 10.77], ["Si", 7.068, 2.74, 10.774], ["Si", 4.688, 6.859, 10.793], ["Si", 9.548, 1.388, 10.77], ["Si", 7.128, 5.54, 10.788], ["Si", 4.809, 1.388, 10.765], ["Si", 11.911, 5.531, 10.773], ["Ti", 9.476, 4.142, 10.77], ["Ti", 2.378, 0.0, 10.774], ["Ti", 4.739, 4.131, 10.8], ["Ti", 11.861, 8.256, 10.796], ["Ti", 10.454, 2.068, 22.206], ["Ti", 7.944, 6.225, 22.415], ["Ti", 5.647, 2.01, 22.154], ["Ti", 12.691, 6.186, 22.279], ["Si", 8.108, 3.327, 22.446], ["Si", 5.498, 7.619, 22.39], ["Si", 3.383, 3.463, 22.379], ["Si", 10.311, 7.531, 22.52], ["Si", 7.963, 0.645, 22.429], ["Si", 5.541, 4.765, 22.483], ["Si", 3.283, 0.591, 22.424], ["Si", 10.27, 4.813, 22.476], ["Ti", 7.961, 2.03, 24.573], ["Ti", 5.593, 6.19, 24.529], ["Ti", 3.195, 2.042, 24.544], ["Ti", 10.328, 6.167, 24.609], ["Si", 7.951, 4.771, 24.542], ["Si", 0.813, 0.658, 24.521], ["Si", 3.17, 4.787, 24.518], ["Si", 5.571, 0.654, 24.522], ["Si", 5.597, 3.364, 24.525], ["Si", 12.728, 7.587, 24.534], ["Si", 10.387, 3.413, 24.518], ["Si", 7.971, 7.591, 24.574], ["Ti", 9.161, 4.104, 26.672], ["Ti", 6.747, 8.248, 26.69], ["Ti", 4.396, 4.106, 26.659], ["Ti", 11.507, 8.247, 26.682], ["Si", 6.81, 5.502, 26.67], ["Si", 9.218, 1.374, 26.679], ["Si", 11.586, 5.504, 26.697], ["Si", 4.441, 1.377, 26.683], ["Si", 6.736, 2.715, 26.694], ["Si", 4.339, 6.843, 26.672], ["Si", 1.981, 2.709, 26.69], ["Si", 9.091, 6.85, 26.704], ["Ti", 11.499, 4.302, 20.375], ["N", 8.461, 3.406, 18.64], ["Ti", 11.835, 5.833, 18.22], ["Ti", 8.749, 4.519, 20.324], ["N", 8.138, 5.835, 17.154], ["Ti", 9.838, 4.149, 17.24], ["Ti", 2.27, 0.67, 17.233], ["N", 11.409, 5.208, 16.493], ["Ti", 9.734, 1.934, 18.946], ["N", 6.368, 2.139, 17.362], ["N", 6.675, 3.74, 21.311], ["Ti", 8.916, 6.651, 18.673], ["N", 10.565, 2.209, 17.18], ["Ti", 11.379, 8.098, 20.271], ["N", 5.866, 4.481, 18.483], ["N", 3.341, 3.805, 18.941], ["Ti", 5.803, 6.184, 17.392], ["N", 10.729, 7.551, 18.236], ["N", 1.476, 2.137, 20.314], ["Ti", 6.859, 7.892, 20.266], ["Ti", 4.979, 0.913, 18.107], ["N", 8.09, 0.827, 19.278], ["N", 10.215, 5.11, 19.118], ["N", 12.621, 6.152, 20.235], ["Ti", 7.48, 0.28, 17.304], ["Ti", 6.848, 2.565, 19.372], ["Ti", 4.32, 7.434, 19.339], ["N", 5.395, 1.348, 20.139], ["N", 7.922, 6.244, 20.375], ["Ti", 7.233, 3.925, 17.115], ["N", 3.288, 0.272, 18.885], ["Ti", 3.529, 2.057, 20.053], ["Ti", 4.758, 4.731, 20.038], ["Ti", 4.444, 3.512, 17.349], ["N", 3.956, 1.583, 16.531], ["N", 13.471, 6.97, 17.426]]}, "run_times": ["r²SCAN relaxation of a bulk crystal, in our DFT code (6 atoms): 27 s on 8 vCPUs (AMD EPYC).", "r²SCAN relaxation of the bulk crystals on their common plane lattice, in our DFT code (6 atoms): 36 s on 16 vCPUs (AMD EPYC).", "melting and quenching of the film with the learned potentials PET-MAD-XS and PET-MAD (156 atoms): 1,122 s on 16 vCPUs (AMD EPYC).", "r²SCAN relaxation of the stack, in our DFT code, 3 runs (156 atoms): 159 to 452 s each on 32 vCPUs (AMD EPYC, Intel Xeon).", "r²SCAN single point, in our DFT code, 6 runs (94 to 156 atoms): 68 to 113 s each on one H100.", "search for the weakest rigid cut with the learned potentials PET-MAD-XS and PET-MAD, 3 runs (156 atoms): 132 to 182 s each on 16 vCPUs (AMD EPYC).", "r²SCAN single point, in our DFT code, 20 runs (36 to 96 atoms): 282 to 9,139 s each on 16 vCPUs (AMD EPYC, AMD EPYC 9755, AMD EPYC 9R45, Intel Xeon, Intel Xeon 6975P-C).", "r²SCAN single point, in our DFT code, 4 runs (108 to 120 atoms): 785 to 2,509 s each on 32 vCPUs (AMD EPYC, Intel Xeon).", "r²SCAN relaxation of one of the parted halves, in our DFT code, 5 runs (48 to 96 atoms): 119 to 1,107 s each on 16 vCPUs (Intel Xeon).", "PBEsol relaxation of a bulk crystal, in our DFT code (6 atoms): 28 s on 16 vCPUs (AMD EPYC).", "PBEsol single point, in our DFT code, 4 runs (48 to 60 atoms): 186 to 467 s each on 16 vCPUs (AMD EPYC, Intel Xeon).", "RPBE relaxation of a bulk crystal, in our DFT code (6 atoms): 38 s on 16 vCPUs (AMD EPYC).", "RPBE single point, in our DFT code, 4 runs (48 to 60 atoms): 161 to 784 s each on 16 vCPUs (AMD EPYC, Intel Xeon).", "r²SCAN relaxation of one of the parted halves, in our DFT code (108 atoms): 412 s on 32 vCPUs (AMD EPYC 9755).", "PBEsol single point, in our DFT code, 4 runs (96 to 156 atoms): 230 to 738 s each on 32 vCPUs (AMD EPYC, Intel Xeon).", "RPBE single point, in our DFT code, 4 runs (96 to 156 atoms): 320 to 1,031 s each on 32 vCPUs (Intel Xeon).", "PBEsol single point, in our DFT code (96 atoms): 27 s on one H100.", "RPBE single point, in our DFT code (96 atoms): 27 s on one H100.", "r²SCAN transmission in our DFT code, 3 runs (288 atoms): 1,397 to 2,224 s each on 32 vCPUs (AMD EPYC, Intel Xeon).", "PBEsol transmission in our DFT code (288 atoms): 1,266 s on 32 vCPUs (AMD EPYC).", "LAK transmission in our DFT code (288 atoms): 7,235 s on 32 vCPUs (Intel Xeon).", "r²SCAN relaxation of one of the parted halves, in our DFT code (94 atoms): 28 s on one H100."]}